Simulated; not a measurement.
{"formula": "La2PtCu3As4", "space_group": "P-4m2", "property": "optical response and colour of a metal", "method": {"name": "r²SCAN", "program": "dft", "known_error": "In our tests on 21 metals, its reflectance near 633 nm missed the measured one by 4 percentage points in the median, but by 19 to 28 in copper, TiN and AuAl₂, and in an earlier test by 38 in VN."}, "notes": ["The spectrum is that of independent particles, without local fields or spin–orbit coupling. The free electrons' damping isn't calculated, but taken as 0.1 eV. The transitions between bands are smeared by 0.1 eV, and their lifetimes, which would smooth peaks and dips, are left out.", "A reflectance is a flat surface's at normal incidence, and the colour is that of its mirror reflection in daylight. They and ε are means over polarisations. The film is free-standing and has that mean ε, and the sunlight is AM1.5G. The sphere is far smaller than the wavelength, and a value for a range is a mean over photon energy.", "r²SCAN puts the filled d bands of Cu too high, so any transitions from them begin too low, in a true metal by some tenths of an eV. r²SCAN misplaces the f levels of La, so the transitions from or to them are unreliable.", "The lowest plasmon is taken as the first energy at which ε₁ rises through zero with an ε₂ under 2, or under 5 if that zero is sharp. The strongest peak of energy loss can lie far higher. Over 8 eV ε₁ often grazes zero, so the plasmon can be many eV wide, and another zero could have counted. Its energy hasn't been tested against measurement."], "values": {"unscreened_plasma_energy_of_free_electrons_eV": 4.08, "least_unscreened_plasma_energy_over_polarisations_eV": 2.1, "polarisation_of_plasmon_and_onset": "across c", "lowest_plasmon_eV": 14.94, "interband_onset_eV": null, "reflectance_percent": {"450 nm": 51, "550 nm": 52, "633 nm": 52, "650 nm": 52}, "permittivity_at_633_nm": {"ε1": 3.9, "ε2": 21}, "interband_ε2": {"0.5 eV": 44, "0.75 eV": 28, "1 eV": 17, "1.25 eV": 15, "1.5 eV": 18, "2 eV": 21, "3 eV": 13, "5 eV": 8.4}, "colour_CIELAB": {"L*": 77, "a*": 0, "b*": 1, "C*": 1}, "sunlight_absorbed_by_an_opaque_piece_percent": 46, "daylight_through_a_10_nm_film_percent": 23, "width_of_hyperbolic_range_eV": 0.0, "absorption_of_a_small_sphere_in_water_um2_per_um3": {"400 to 700 nm": 15, "700 to 1350 nm": 5.8}, "mean_interband_ε2_from_800_to_2500_nm": 23}, "structure": {"cell": {"a": 4.381, "c": 9.755}, "sites": [["La", "2g", 0, 0.5, 0.2475], ["Pt", "1a", 0, 0, 0], ["Cu", "1b", 0.5, 0.5, 0], ["Cu", "2g", 0, 0.5, 0.6181], ["As", "1c", 0.5, 0.5, 0.5], ["As", "1d", 0, 0, 0.5], ["As", "2g", 0, 0.5, 0.8638]], "relaxed_in": "r²SCAN", "starting_structure": "a calculated one from the Alexandria database"}, "ground_state": {"method": "r²SCAN", "program": "dft", "energy_above_hull_meV_per_atom": 108, "magnetic_order": "none"}, "notes_on_the_results": {"notes": ["The free electrons' plasma energy is 4.08 eV (4.8 across c and 2.1 along c). The plasmon is given for light polarised across c, where the crystal conducts best. That polarisation's ε₁ first rises through zero at 1.37 eV, but with an ε₂ of 17 that is too damped to count as a plasmon. The lowest zero that is sharp, or has little loss, is the plasmon at 14.94 eV.", "Up to 8 eV, the mean ε₂ of the transitions between bands has local peaks of 21 at 1.8 eV and 9.1 at 6.2 eV. For light polarised across c, the ε₂ of the transitions between bands is already over 1 at 0.3 eV, the lowest energy that is looked at, so no onset is given. A clear window, in which it stays under 1 just above the plasmon, is looked for only where the plasmon lies under 5 eV.", "The absorption of a small sphere of it in water has no strong, clear peak between 0.5 and 5 eV, but rises to 56 μm² per μm³ by 5 eV. The sphere's plasmon needs ε₁ near −3.5 and a small ε₂.", "From 2.25 eV to 3.32 eV, ε₁ is negative for one polarisation and positive for another, and that is the widest of several such stretches. But to count as hyperbolic it has to be larger in size than ε₂ in both, and no such range is 0.05 eV wide. Within that stretch it comes nearest at 2.80 eV, where ε is −2.8 + 14i across c and 3.5 + 16i along c."]}, "run_times": {"this_property": ["r²SCAN single point with independent-particle optics (10 atoms, 294 k-points, 147-point k-mesh for the optics, 164 bands, k·p interpolation between the k-points): 1.9 min on 4 vCPUs (AMD EPYC)."]}}